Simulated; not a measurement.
{"formula": "AgAuF2", "space_group": "R-3m", "property": "plasma frequency and Fermi velocity", "method": {"name": "r²SCAN", "program": "The DFT code and BoltzTraP2 26.3.1", "known_error": "In our tests on 28 metals, its plasma frequencies missed the measured ones by 13% in the median and were mostly too high, most of all in the magnets Fe and FeSn, at 1.7 and 2.6 times the measured."}, "notes": ["BoltzTraP2 interpolated the bands from 362 irreducible k-points. The sums over the Fermi surface are at 300 K, without spin–orbit coupling. The plasma frequency is Drude's, unscreened. All electrons are taken to have one mean free path λ, which isn't calculated. Correlations that make electrons heavier are left out.", "The remaining notes are on the crystal's structure and ground state.", "r²SCAN puts Cu's and Ag's filled d levels too high, so such a compound's gap is typically 1 to 2 eV too narrow, and can close."], "caution": "Some of these results are doubtful; see the notes after them.", "values": {"plasma_frequency_eV": 1.37, "rms_fermi_velocity_1e5_m_per_s": 2.66, "resistivity_times_mean_free_path_1e-16_ohm_m2": 78.1, "lowest_plasma_frequency_eV": 1.32, "highest_plasma_frequency_eV": 1.46, "resistivity_times_mean_free_path_along_best_axis_1e-16_ohm_m2": 75.7, "resistivity_times_mean_free_path_along_worst_axis_1e-16_ohm_m2": 79.3}, "structure": {"cell": {"a": 3.096, "c": 22.2}, "sites": [["Ag", "3a", 0, 0, 0], ["Au", "3b", 0, 0, 0.5], ["F", "6c", 0, 0, 0.4073]], "relaxed_in": "r²SCAN", "starting_structure": "a calculated one from the Alexandria database"}, "ground_state": {"method": "r²SCAN", "program": "dft", "energy_above_hull_meV_per_atom": 99, "magnetic_order": "none"}, "notes_on_the_results": {"notes": ["The plasma frequency is 1.32 eV in the ab plane and 1.46 along c, with a root mean square of 1.37. On their own k-mesh, these sums have 0.16 states per eV and atom at the Fermi level.", "The resistivity times λ is 79.3 × 10⁻¹⁶ Ω m² in the ab plane and 75.7 along c, with a harmonic mean of 78.1.", "In this method it has few carriers, whose number rests on a slight overlap of the bands, so these figures are only rough."]}, "run_times": {"this_property": ["r²SCAN single point with band energies, 3 runs (4 atoms, 784 k-points): from 11 s (bands at 144 k-points) to 11 s (bands at 320 k-points) on 4 vCPUs (AMD EPYC), summing to 33 s.", "BoltzTraP2, band interpolation and Boltzmann transport, 2 runs (4 atoms, 2 bands): 4 s (144 irreducible k-points) and 4 s (362 irreducible k-points) on 4 vCPUs (Intel Xeon).", "Together these used 2.7 vCPU-minutes."]}}